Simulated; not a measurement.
{"formula": "La2MgIn9", "space_group": "P4/mmm", "property": "optical response and colour of a metal", "method": {"name": "r²SCAN", "program": "dft", "known_error": "In our tests on 21 metals, its reflectance near 633 nm missed the measured one by 4 percentage points in the median, but by 19 to 28 in copper, TiN and AuAl₂, and in an earlier test by 38 in VN."}, "notes": ["The spectrum is that of independent particles, without local fields or spin–orbit coupling. The free electrons' damping isn't calculated, but taken as 0.1 eV. The transitions between bands are smeared by 0.1 eV, and their lifetimes, which would smooth peaks and dips, are left out.", "A reflectance is a flat surface's at normal incidence, and the colour is that of its mirror reflection in daylight. They and ε are means over polarisations. The film is free-standing and has that mean ε, and the sunlight is AM1.5G. The sphere is far smaller than the wavelength, and a value for a range is a mean over photon energy.", "r²SCAN misplaces the f levels of La, so the transitions from or to them are unreliable.", "The lowest plasmon is taken as the first energy at which ε₁ rises through zero with an ε₂ under 2, or under 5 if that zero is sharp. The strongest peak of energy loss can lie far higher. Over 8 eV ε₁ often grazes zero, so the plasmon can be many eV wide, and another zero could have counted. Its energy hasn't been tested against measurement."], "structure": {"cell": {"a": 4.75, "c": 13.896}, "sites": [["La", "2g", 0, 0, 0.3247], ["Mg", "1a", 0, 0, 0], ["In", "1c", 0.5, 0.5, 0], ["In", "2e", 0, 0.5, 0.5], ["In", "2h", 0.5, 0.5, 0.3398], ["In", "4i", 0, 0.5, 0.1505]], "relaxed_in": "r²SCAN", "starting_structure": "a calculated one from the Alexandria database"}, "values": {"unscreened_plasma_energy_of_free_electrons_eV": 4.76, "least_unscreened_plasma_energy_over_polarisations_eV": 4.02, "polarisation_of_plasmon_and_onset": "across c", "lowest_plasmon_eV": 11.66, "interband_onset_eV": null, "reflectance_percent": {"450 nm": 74, "550 nm": 77, "633 nm": 79, "650 nm": 79}, "permittivity_at_633_nm": {"ε1": -26, "ε2": 23}, "interband_ε2": {"0.5 eV": 103, "0.75 eV": 86, "1 eV": 67, "1.25 eV": 64, "1.5 eV": 47, "2 eV": 22, "3 eV": 8.8, "5 eV": 4.3}, "plasmonic_quality_−ε1/ε2_at_633_nm": 1.1, "colour_CIELAB": {"L*": 90, "a*": 1, "b*": 2, "C*": 2}, "sunlight_absorbed_by_an_opaque_piece_percent": 23, "daylight_through_a_10_nm_film_percent": 18, "width_of_hyperbolic_range_eV": 0.0, "absorption_of_a_small_sphere_in_water_um2_per_um3": {"400 to 700 nm": 11, "700 to 1350 nm": 2.2}, "mean_interband_ε2_from_800_to_2500_nm": 71}, "ground_state": {"method": "r²SCAN", "program": "dft", "energy_above_hull_meV_per_atom": 18, "magnetic_order": "none"}, "notes_on_the_results": {"notes": ["The free electrons' plasma energy is 4.76 eV (5.1 across c and 4.0 along c). The plasmon is given for light polarised across c, where the crystal conducts best. With the transitions between bands, the lowest plasmon lies at 11.66 eV, where that polarisation's ε₁ rises through zero and ε₂, with the free electrons' part, is 0.15.", "For light polarised across c, the ε₂ of the transitions between bands is already over 1 at 0.3 eV, the lowest energy that is looked at, so no onset is given. A clear window, in which it stays under 1 just above the plasmon, is looked for only where the plasmon lies under 5 eV.", "At 633 nm, depending on the polarisation, it reflects 80% across c and 78% along c, a contrast of 2 points.", "The absorption of a small sphere of it in water has no strong, clear peak between 0.5 and 5 eV, but rises to 105 μm² per μm³ by 5 eV. The sphere's plasmon needs ε₁ near −3.5 and a small ε₂."]}, "run_times": {"this_property": ["r²SCAN single point with independent-particle optics (12 atoms, 196 k-points, 98-point k-mesh for the optics, 187 bands, k·p interpolation between the k-points): 2.2 min on 4 vCPUs (AMD EPYC)."]}}